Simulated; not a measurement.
{"formula": "C12H10Cl2N2Zn", "space_group": "P-1", "property": "band gap", "method": {"name": "HSE06, without phonons or spin–orbit coupling, but for the values that name the coupling", "program": "dft", "known_error": ""}, "notes": ["HSE06's band edges were sought on its k-mesh, at points where the ground state's bands lie at or near their edges, and where its own levels pointed to a narrower gap. So a place that symmetry doesn't fix is usually taken from those bands, and is only rough.", "Coordinates of k are in the reciprocal axes of the conventional cell."], "structure": {"cell": {"a": 7.604, "b": 8.525, "c": 9.755, "alpha": 101.28, "beta": 101.26, "gamma": 98.56}, "sites": [["N", "2i", 0.1842, 0.0759, 0.3016], ["N", "2i", 0.2507, 0.9446, 0.0478], ["H", "2i", 0.1064, 0.5177, 0.3867], ["H", "2i", 0.1227, 0.3501, 0.5748], ["H", "2i", 0.1423, 0.3914, 0.1442], ["H", "2i", 0.1682, 0.067, 0.5083], ["H", "2i", 0.2205, 0.1633, 0.9865], ["H", "2i", 0.2753, 0.0539, 0.8025], ["H", "2i", 0.3297, 0.6582, 1.0133], ["H", "2i", 0.36, 0.8977, 0.5942], ["H", "2i", 0.4146, 0.5031, 0.8016], ["H", "2i", 0.4278, 0.6241, 0.591], ["Zn", "2i", 0.2184, 0.8456, 0.22], ["C", "2i", 0.1262, 0.393, 0.3633], ["C", "2i", 0.1344, 0.3016, 0.4665], ["C", "2i", 0.1477, 0.3239, 0.2278], ["C", "2i", 0.1615, 0.1422, 0.4304], ["C", "2i", 0.1798, 0.1657, 0.2015], ["C", "2i", 0.2187, 0.0907, 0.0665], ["C", "2i", 0.2955, 0.865, 0.9226], ["C", "2i", 0.3032, 0.933, 0.8036], ["C", "2i", 0.3358, 0.71, 0.9209], ["C", "2i", 0.3498, 0.8448, 0.6854], ["C", "2i", 0.383, 0.623, 0.8021], ["C", "2i", 0.3894, 0.6901, 0.6839], ["Cl", "2i", 0.0529, 0.3193, 0.8278], ["Cl", "2i", 0.4446, 0.7498, 0.3299]], "relaxed_in": "r²SCAN+rVV10", "starting_structure": "a measured one from the Crystallography Open Database"}, "values": {"band_gap_eV": 2.84, "gap_type": "indirect", "valence_top_at": "zone-boundary point k = (0.5, 0, 0)", "conduction_bottom_at": "Γ", "least_direct_gap_eV": 2.96, "least_direct_gap_at": "near k = (0.43, 0, −0.07)", "band_gap_with_spin_orbit_eV": 2.84}, "ground_state": {"method": "r²SCAN+rVV10", "program": "dft", "energy_above_hull_meV_per_atom": 205, "band_gap_eV": 2.19, "magnetic_order": "none"}, "notes_on_the_results": {"notes": ["Spin–orbit coupling doesn't change the gap in r²SCAN on this structure, and so is taken not to change HSE06's."]}, "run_times": {"this_property": ["HSE06 single point with band energies (54 atoms, 18 k-points, bands at 8 k-points): 80 s on 32 vCPUs (Intel Xeon).", "r²SCAN single point, 2 runs (54 atoms): 7 s (18 k-points) and 17 s (75 k-points) on 16 vCPUs (AMD EPYC).", "r²SCAN single point with band energies, 3 runs (54 atoms, 18 k-points): from 13 s (bands at 30 k-points) to 22 s (bands at 85 k-points) on 16 vCPUs (AMD EPYC), summing to 50 s.", "r²SCAN+SOC single point with band energies (54 atoms, 18 k-points, with a search for the band edges over many further k-points): 27 s on 16 vCPUs (AMD EPYC).", "Together these used 70 vCPU-minutes.", "Of these, the runs added for a study of the band edges with spin–orbit coupling (methods run: r²SCAN, r²SCAN+SOC) used 27 vCPU-minutes.", "A calculation may also rest on runs that weren't added for it."]}}